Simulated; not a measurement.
{"formula": "NaH3Se2O6", "space_group": "P2_1/c", "property": "surface energy and band edges", "of": {"face": "(0 1 1)", "termination": "H, with Se at 0.33 Å, O at 0.47 Å, O at 0.84 Å and H at 1.45 Å beneath it as cut"}, "method": {"name": "r²SCAN on a slab, with HSE06 for the band edges that are marked so", "program": "dft", "known_error": "In our tests on ten faces, ionisation energies were on average 0.4 eV off in HSE06 and 0.8 in r²SCAN, and up to 1.1 and 1.7 too low (MgO), and seven faces' affinities 0.3 and 0.4 eV off on average, and up to 0.9 and 1.2; the surface energy is untested."}, "notes": ["The band edges are the crystal's own, and leave out the face's states in the gap.", "The cut isn't flat, but goes round some atoms.", "The cut breaks 3.1 Na–O (2.44 Å) bonds per nm², besides 3.1 H–O (1.55 Å) contacts, for the two new faces together.", "The slab is bare and stoichiometric. A learned potential (PET-OMat) chose its cut and starting positions, from which r²SCAN relaxed it, with its middle held. A reconstruction may have been missed.", "The remaining notes are on the crystal's structure and ground state.", "The gap in r²SCAN is typically 20 to 30% too narrow, by our tests."], "caution": "Some of these results are doubtful; see the notes after them.", "values": {"surface_energy_J_per_m2": null, "ionisation_energy_eV": 6.92, "electron_affinity_eV": 2.17, "ionisation_energy_hse06_eV": 7.55, "electron_affinity_hse06_eV": 1.74, "gap_at_face_eV": 4.52, "filled_surface_states_above_valence_top_eV": 0.23, "tensile_surface_stress_averaged_over_directions_N_per_m": 0.1, "outer_atoms_move_out_from_slab_middle_A": {"H": -1.01}}, "structure": {"cell": {"a": 5.804, "b": 4.853, "c": 11.564, "beta": 118.19}, "sites": [["Na", "2a", 0, 0, 0], ["H", "2b", 0.5, 0, 0], ["H", "4e", 0.2774, 0.0424, 0.6653], ["Se", "4e", 0.3274, 0.6195, 0.832], ["O", "4e", 0.1463, 0.7089, 0.1936], ["O", "4e", 0.332, 0.6741, 0.4531], ["O", "4e", 0.3519, 0.2099, 0.6415]], "relaxed_in": "r²SCAN", "starting_structure": "a calculated one from the Materials Cloud three-dimensional crystals database, as copied in the data set Massive Atomic Diversity", "slab": {"atoms": 120, "thickness_A": 21.9, "surface_cell": {"a": 5.8, "b": 11.29, "gamma": 88.3}}}, "ground_state": {"method": "r²SCAN", "program": "dft", "energy_above_hull_meV_per_atom": 0, "magnetic_order": "none"}, "notes_on_the_results": {"notes": ["Relaxed in a learned potential, the crystal would itself distort in this face's cell. That may have lowered the surface energy by up to 0.02 J/m², so it isn't given as a value. The slab's free planes may have distorted too, so its other values are less sure.", "Relaxing moves H atoms by up to 2.1 Å, so the values are of a face that has rearranged, and may no longer end as it was cut."]}, "run_times": {"this_property": ["The learned potential PET-OMat, first guess at the structure, which DFT may not use (24 atoms): 14 s on 4 vCPUs (AMD EPYC).", "The learned potential PET-OMat, screening and relaxations of candidate slabs, 3 runs (at most 128 atoms): from 2.7 min (1 face) to 19 min (15 faces) on 16 vCPUs (AMD EPYC), summing to 24 min.", "r²SCAN relaxation in a fixed cell, 6 runs (cell with vacuum): from 30 s (48 atoms, 8 k-points, 7 steps) to 85 s (120 atoms, 6 k-points, 10 steps) on 16 vCPUs (AMD EPYC), summing to 5.3 min.", "r²SCAN single point, 7 runs (cell with vacuum): from 13 s (48 atoms, 10 k-points) to 51 s (120 atoms, 8 k-points) on 16 vCPUs (AMD EPYC), summing to 2.9 min.", "r²SCAN single point, 5 runs: from 12 s (24 atoms, 50 k-points) to 38 s (48 atoms, 6 k-points, cell with vacuum) on 4 vCPUs (AMD EPYC), summing to 1.8 min.", "r²SCAN single point with band energies, 3 runs (cell with vacuum): from 55 s (72 atoms, 10 k-points, bands at 18 k-points) to 1.9 min (120 atoms, 8 k-points, bands at 22 k-points) on 16 vCPUs, summing to 4.0 min.", "r²SCAN single point with band energies, 2 runs (24 atoms, bands at 1 k-point): 8 s (16 k-points) and 10 s (24 k-points) on 4 vCPUs (AMD EPYC).", "HSE06 single point with band energies (24 atoms, 16 k-points, bands at 3 k-points): 15 s on 16 vCPUs (AMD EPYC).", "HSE06 single point, 3 runs (cell with vacuum): from 61 s (48 atoms, 6 k-points) to 2.0 min (72 atoms, 6 k-points) on 16 vCPUs (AMD EPYC), summing to 4.2 min.", "Together these used 11 vCPU-hours.", "These runs were for 3 cuts of its faces together."]}}